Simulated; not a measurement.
{"formula": "SiS2", "space_group": "P2_1/c", "property": "Bader charges", "method": {"name": "r²SCAN, with Bader's analysis of the density", "program": "our DFT code", "known_error": "In our tests on over 100 crystals, our DFT code's and VASP's mean charges of an element differed by 0.01 e in the median, and by about 0.3 e at most, in perchlorates, where our DFT code's match a calculation with all the electrons."}, "notes": ["A Bader charge is not an oxidation state: in a salt it's usually smaller, and in an alloy it also counts how the atoms share the space.", "Our own script averages the atoms' charges, and gives any maximum of the density on a bond between two like atoms of a non-metal or metalloid to those atoms.", "The remaining notes are on the crystal's structure and ground state.", "The gap in r²SCAN is typically 20 to 30% too narrow, by our tests."], "caution": "The crystal's structure or ground state is in some doubt; see the notes after the results.", "structure": {"cell": {"a": 7.385, "b": 7.525, "c": 15.081, "beta": 101.88}, "sites": [["Si", "4e", 0.0591, 0.1406, 0.3364], ["Si", "4e", 0.1966, 0.1294, 0.6645], ["Si", "4e", 0.3653, 0.1296, 0.0008], ["S", "4e", 0.0865, 0.6108, 0.9035], ["S", "4e", 0.0893, 0.1277, 0.921], ["S", "4e", 0.2244, 0.6227, 0.2308], ["S", "4e", 0.2554, 0.141, 0.2494], ["S", "4e", 0.4054, 0.1373, 0.5842], ["S", "4e", 0.4142, 0.618, 0.5713]], "relaxed_in": "r²SCAN", "starting_structure": "a calculated one from the Materials Project"}, "values": {"mean_charges_e": {"Si": 2.68, "S": -1.34}, "mean_basin_volumes_Å3": {"Si": 5.9, "S": 31.2}}, "ground_state": {"method": "r²SCAN", "program": "our DFT code", "energy_above_hull_meV_per_atom": 18, "magnetic_order": "none"}, "notes_on_the_results": {"notes": ["The remaining notes are on the crystal's structure and ground state.", "The crystal lies 18 meV per atom above another structure of this formula, one built by analogy with a form of GeS₂, in space group P2_1/c too, whose strongest bonds, judged by their lengths, form layers."]}, "run_times": {"this_property": ["Our DFT code, r²SCAN single point with Bader charges (36 atoms, 48 k-points): 42 s on 16 vCPUs (Intel Xeon)."]}}